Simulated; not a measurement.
{"formula": "Ba3Sc2H2O5", "space_group": "I4/mmm", "property": "refractive index and optical absorption", "method": {"name": "r²SCAN by independent particles, moved to HSE06's gap, without excitons, local fields, phonons or spin–orbit coupling", "program": "dft", "known_error": "In our tests on 54 crystals with direct gaps over 1.2 eV, it missed the refractive index measured below the gap by 3% on average, while Abbe numbers were about a quarter too high, and absorption near the edge was often only half the measured."}, "notes": ["Coordinates of k are in the reciprocal axes of the conventional cell.", "The remaining notes are on the crystal's structure and ground state.", "The gap in r²SCAN is typically 20 to 30% too narrow, by our tests."], "values": {"refractive_index_at_long_wavelengths": 1.97, "electronic_permittivity": 3.87, "refractive_index_at_589_nm": 2.01, "birefringence_at_long_wavelengths": 0.0, "birefringence_at_589_nm": 0.0, "abbe_number": 30, "onset_of_direct_absorption_at_1_per_μm_eV": 5.09, "onset_above_band_gap_eV": 0.13, "onset_of_direct_absorption_at_10_per_μm_eV": 5.5, "direct_absorption_at_589_nm_per_μm": 0, "efficiency_of_an_ideal_solar_cell_0.5_μm_thick_by_direct_absorption_percent": 0.0}, "structure": {"cell": {"a": 4.161, "c": 22.528}, "sites": [["Ba", "2a", 0, 0, 0], ["Ba", "4e", 0, 0, 0.1728], ["Sc", "4e", 0, 0, 0.4113], ["O", "2b", 0, 0, 0.5], ["O", "8g", 0, 0.5, 0.0997], ["H", "4e", 0, 0, 0.3022]], "relaxed_in": "r²SCAN", "starting_structure": "a calculated one, made by putting other elements into a structure from the Materials Project or the Crystallography Open Database and relaxing it with the learned potential PET-OMat"}, "ground_state": {"method": "r²SCAN", "program": "dft", "energy_above_hull_meV_per_atom": 0, "magnetic_order": "none"}, "notes_on_the_results": {"notes": ["Every transition is moved up by 0.88 eV, which makes the least direct gap 5.08 eV, as in HSE06. The band gap in HSE06 is 4.96 eV, and without phonons nothing is absorbed between the two.", "The transition across r²SCAN's least direct gap, at the zone-boundary point k = (0.5, 0.5, 0), is weak: its Kane energy 2|p|²/m is 0.60 eV, as a mean over polarisations (0.90 across c and 0.00 along c). That is summed over the 2 transitions within about 0.03 eV of the lowest. The first transition at that point whose mean Kane energy is 1 eV or more lies 2.03 eV higher.", "Some polarisation reaches 1 per μm at 5.08 eV, and at 5.21 eV all of them do, a spread of 0.13 eV. By axis, it is first reached at 5.08 eV across c and 5.21 eV along c.", "Up to 12 eV, the mean ε₂, smoothed by 0.1 eV, has peaks of 5.1 at 5.9 eV, 6.4 at 7.2 eV and 4.6 at 9.1 eV.", "The onsets share the error of HSE06's gap. In our tests on crystals other than halides to which it gave 4 to 6 eV, HSE06 missed 14 measured band gaps by 0.4 eV on average, nearly always too narrow, and 28 edges of absorption by as much, either way."]}, "run_times": {"this_property": ["HSE06 single point with band energies (12 atoms, 25 k-points, bands at 6 k-points): 11 s on 16 vCPUs (AMD EPYC).", "r²SCAN single point with independent-particle optics (12 atoms, 100 k-points, 50-point k-mesh for the optics, 108 bands, k·p interpolation between the k-points): 22 s on 4 vCPUs (AMD EPYC).", "r²SCAN single point with independent-particle optics (12 atoms, 100 k-points, 1 k-point for the optics, 48 empty bands): 7 s on 4 vCPUs (AMD EPYC).", "Together these used 4.9 vCPU-minutes."]}}